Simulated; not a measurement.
{"formula": "CsBi2Br7", "space_group": "P-1", "property": "infrared spectrum", "method": {"name": "r²SCAN+rVV10, from the harmonic vibrations at Γ and the Born charges, with the response to a field in r²SCAN", "program": "dft", "known_error": "In our tests of r²SCAN on 200 measured infrared and Raman lines of 41 crystals, half of the frequencies were within 1.6% and nine in ten within 7%, soft ones worst, but no intensity was compared with a measurement."}, "notes": ["By symmetry, the optical modes are 30Ag, seen in Raman spectra alone; and 27Au, seen in infrared spectra alone.", "Only a few kinds of bond are examined in naming a mode's motion, so it may also stretch others.", "The lines are at their harmonic, transverse frequencies. Stability away from Γ wasn't calculated. Intensities are areas, averaged over directions and for a mole of the formula as it's written. A relative one has the largest as 100, and is null where symmetry forbids the line. Only the main shares of the kinetic energy are given.", "The values leave out spin–orbit coupling.", "The remaining notes are on the crystal's structure and ground state.", "Without spin–orbit coupling, the gap in r²SCAN+rVV10 of a compound of Pb, Bi or Po can be far wider than the real one, as it is in PbTe and Bi₂Te₃.", "With spin–orbit coupling a gap in r²SCAN+rVV10 is usually too narrow, so it needn't be nearer the real one than the gap without."], "structure": {"cell": {"a": 7.518, "b": 9.559, "c": 10.575, "alpha": 76.04, "beta": 83.9, "gamma": 76.41}, "sites": [["Cs", "2i", 0.1105, 0.1377, 0.1863], ["Bi", "2i", 0.1928, 0.2946, 0.5593], ["Bi", "2i", 0.3723, 0.6404, 0.1254], ["Br", "2i", -0.0054, 0.7655, 0.1735], ["Br", "2i", 0.1309, 0.6245, 0.5717], ["Br", "2i", 0.2299, 0.0118, 0.5526], ["Br", "2i", 0.2514, 0.4861, 0.9504], ["Br", "2i", 0.3666, 0.8794, 0.9295], ["Br", "2i", 0.3981, 0.3423, 0.3247], ["Br", "2i", 0.461, 0.7919, 0.2992]], "relaxed_in": "r²SCAN+rVV10", "starting_structure": "a calculated one from the Materials Project"}, "values": {"infrared_active_lines": 27, "strongest_line_cm-1": 130, "its_intensity_km_per_mol": 262, "total_intensity_km_per_mol": 1417, "highest_polar_longitudinal_frequency_cm-1": 202, "lines": [{"frequency_cm-1": 25, "symmetry": "Ag", "relative_intensity": null, "raman_active": true, "kinetic_energy": "Br 54%, Cs 26%, Bi 20%"}, {"frequency_cm-1": 30, "symmetry": "Ag", "relative_intensity": null, "raman_active": true, "kinetic_energy": "Br 50%, Bi 41%"}, {"frequency_cm-1": 31, "symmetry": "Au", "relative_intensity": 1, "raman_active": false, "kinetic_energy": "Br 50%, Bi 39%"}, {"frequency_cm-1": 33, "symmetry": "Ag", "relative_intensity": null, "raman_active": true, "kinetic_energy": "Cs 65%, Br 21%"}, {"frequency_cm-1": 33, "symmetry": "Au", "relative_intensity": 0, "raman_active": false, "kinetic_energy": "Br 73%, Bi 24%"}, {"frequency_cm-1": 35, "symmetry": "Au", "relative_intensity": 1, "raman_active": false, "kinetic_energy": "Cs 50%, Br 36%"}, {"frequency_cm-1": 36, "symmetry": "Ag", "relative_intensity": null, "raman_active": true, "kinetic_energy": "Br 56%, Cs 28%, Bi 17%"}, {"frequency_cm-1": 39, "symmetry": "Au", "relative_intensity": 2, "raman_active": false, "kinetic_energy": "Br 50%, Bi 35%, Cs 15%"}, {"frequency_cm-1": 40, "symmetry": "Ag", "relative_intensity": null, "raman_active": true, "kinetic_energy": "Br 62%, Bi 23%, Cs 15%"}, {"frequency_cm-1": 40, "symmetry": "Ag", "relative_intensity": null, "raman_active": true, "kinetic_energy": "Br 70%, Cs 18%"}, {"frequency_cm-1": 43, "symmetry": "Ag", "relative_intensity": null, "raman_active": true, "kinetic_energy": "Br 50%, Bi 38%"}, {"frequency_cm-1": 44, "symmetry": "Au", "relative_intensity": 3, "raman_active": false, "kinetic_energy": "Br 56%, Cs 34%"}, {"frequency_cm-1": 44, "symmetry": "Au", "relative_intensity": 7, "raman_active": false, "kinetic_energy": "Cs 56%, Br 34%"}, {"frequency_cm-1": 46, "symmetry": "Ag", "relative_intensity": null, "raman_active": true, "kinetic_energy": "Br 58%, Bi 29%"}, {"frequency_cm-1": 48, "symmetry": "Au", "relative_intensity": 2, "raman_active": false, "kinetic_energy": "Br 59%, Cs 33%"}, {"frequency_cm-1": 48, "symmetry": "Ag", "relative_intensity": null, "raman_active": true, "kinetic_energy": "Cs 56%, Br 30%"}, {"frequency_cm-1": 50, "symmetry": "Au", "relative_intensity": 1, "raman_active": false, "kinetic_energy": "Br 83%"}, {"frequency_cm-1": 51, "symmetry": "Au", "relative_intensity": 0, "raman_active": false, "kinetic_energy": "Br 77%"}, {"frequency_cm-1": 55, "symmetry": "Ag", "relative_intensity": null, "raman_active": true, "kinetic_energy": "Br 70%, Bi 20%"}, {"frequency_cm-1": 55, "symmetry": "Au", "relative_intensity": 5, "raman_active": false, "kinetic_energy": "Br 72%, Cs 16%"}, {"frequency_cm-1": 56, "symmetry": "Ag", "relative_intensity": null, "raman_active": true, "kinetic_energy": "Br 57%, Bi 23%, Cs 20%"}, {"frequency_cm-1": 59, "symmetry": "Ag", "relative_intensity": null, "raman_active": true, "kinetic_energy": "Br 51%, Bi 45%"}, {"frequency_cm-1": 60, "symmetry": "Ag", "relative_intensity": null, "raman_active": true, "kinetic_energy": "Br 76%, Bi 16%"}, {"frequency_cm-1": 61, "symmetry": "Au", "relative_intensity": 17, "raman_active": false, "kinetic_energy": "Br 82%"}, {"frequency_cm-1": 62, "symmetry": "Ag", "relative_intensity": null, "raman_active": true, "kinetic_energy": "Br 86%"}, {"frequency_cm-1": 63, "symmetry": "Au", "relative_intensity": 11, "raman_active": false, "kinetic_energy": "Br 76%"}, {"frequency_cm-1": 67, "symmetry": "Ag", "relative_intensity": null, "raman_active": true, "kinetic_energy": "Br 88%"}, {"frequency_cm-1": 67, "symmetry": "Au", "relative_intensity": 3, "raman_active": false, "kinetic_energy": "Br 85%"}, {"frequency_cm-1": 70, "symmetry": "Ag", "relative_intensity": null, "raman_active": true, "kinetic_energy": "Br 88%"}, {"frequency_cm-1": 72, "symmetry": "Ag", "relative_intensity": null, "raman_active": true, "kinetic_energy": "Br 85%"}, {"frequency_cm-1": 73, "symmetry": "Au", "relative_intensity": 36, "raman_active": false, "kinetic_energy": "Br 80%, Bi 17%"}, {"frequency_cm-1": 74, "symmetry": "Au", "relative_intensity": 2, "raman_active": false, "kinetic_energy": "Br 91%"}, {"frequency_cm-1": 77, "symmetry": "Ag", "relative_intensity": null, "raman_active": true, "kinetic_energy": "Br 88%"}, {"frequency_cm-1": 88, "symmetry": "Ag", "relative_intensity": null, "raman_active": true, "kinetic_energy": "Br 83%, Bi 16%", "motion": "stretches Bi–Br"}, {"frequency_cm-1": 89, "symmetry": "Au", "relative_intensity": 56, "raman_active": false, "kinetic_energy": "Br 89%", "motion": "stretches Bi–Br"}, {"frequency_cm-1": 91, "symmetry": "Ag", "relative_intensity": null, "raman_active": true, "kinetic_energy": "Br 95%", "motion": "stretches Bi–Br"}, {"frequency_cm-1": 94, "symmetry": "Au", "relative_intensity": 18, "raman_active": false, "kinetic_energy": "Br 85%", "motion": "stretches Bi–Br"}, {"frequency_cm-1": 98, "symmetry": "Ag", "relative_intensity": null, "raman_active": true, "kinetic_energy": "Br 82%, Bi 17%", "motion": "stretches Bi–Br"}, {"frequency_cm-1": 106, "symmetry": "Au", "relative_intensity": 8, "raman_active": false, "kinetic_energy": "Br 81%, Bi 19%", "motion": "stretches Bi–Br"}, {"frequency_cm-1": 109, "symmetry": "Ag", "relative_intensity": null, "raman_active": true, "kinetic_energy": "Br 77%, Bi 23%", "motion": "stretches Bi–Br"}, {"frequency_cm-1": 111, "symmetry": "Au", "relative_intensity": 44, "raman_active": false, "kinetic_energy": "Br 71%, Bi 29%", "motion": "stretches Bi–Br"}, {"frequency_cm-1": 114, "symmetry": "Au", "relative_intensity": 49, "raman_active": false, "kinetic_energy": "Br 62%, Bi 38%", "motion": "stretches Bi–Br"}, {"frequency_cm-1": 117, "symmetry": "Ag", "relative_intensity": null, "raman_active": true, "kinetic_energy": "Br 70%, Bi 30%", "motion": "stretches Bi–Br"}, {"frequency_cm-1": 128, "symmetry": "Ag", "relative_intensity": null, "raman_active": true, "kinetic_energy": "Br 84%, Bi 16%", "motion": "stretches Bi–Br"}, {"frequency_cm-1": 130, "symmetry": "Au", "relative_intensity": 100, "raman_active": false, "kinetic_energy": "Br 77%, Bi 23%", "motion": "stretches Bi–Br"}, {"frequency_cm-1": 135, "symmetry": "Au", "relative_intensity": 10, "raman_active": false, "kinetic_energy": "Br 80%, Bi 20%", "motion": "stretches Bi–Br"}, {"frequency_cm-1": 140, "symmetry": "Ag", "relative_intensity": null, "raman_active": true, "kinetic_energy": "Br 72%, Bi 28%", "motion": "stretches Bi–Br"}, {"frequency_cm-1": 143, "symmetry": "Ag", "relative_intensity": null, "raman_active": true, "kinetic_energy": "Br 85%", "motion": "stretches Bi–Br"}, {"frequency_cm-1": 146, "symmetry": "Au", "relative_intensity": 66, "raman_active": false, "kinetic_energy": "Br 87%", "motion": "stretches Bi–Br"}, {"frequency_cm-1": 151, "symmetry": "Ag", "relative_intensity": null, "raman_active": true, "kinetic_energy": "Br 82%, Bi 18%", "motion": "stretches Bi–Br"}, {"frequency_cm-1": 152, "symmetry": "Au", "relative_intensity": 20, "raman_active": false, "kinetic_energy": "Br 73%, Bi 27%", "motion": "stretches Bi–Br"}, {"frequency_cm-1": 161, "symmetry": "Au", "relative_intensity": 51, "raman_active": false, "kinetic_energy": "Br 83%, Bi 17%", "motion": "stretches Bi–Br"}, {"frequency_cm-1": 167, "symmetry": "Ag", "relative_intensity": null, "raman_active": true, "kinetic_energy": "Br 78%, Bi 22%", "motion": "stretches Bi–Br"}, {"frequency_cm-1": 190, "symmetry": "Au", "relative_intensity": 13, "raman_active": false, "kinetic_energy": "Br 79%, Bi 21%", "motion": "stretches Bi–Br"}, {"frequency_cm-1": 191, "symmetry": "Ag", "relative_intensity": null, "raman_active": true, "kinetic_energy": "Br 78%, Bi 22%", "motion": "stretches Bi–Br"}, {"frequency_cm-1": 191, "symmetry": "Au", "relative_intensity": 12, "raman_active": false, "kinetic_energy": "Br 76%, Bi 23%", "motion": "stretches Bi–Br"}, {"frequency_cm-1": 194, "symmetry": "Ag", "relative_intensity": null, "raman_active": true, "kinetic_energy": "Br 76%, Bi 24%", "motion": "stretches Bi–Br"}]}, "ground_state": {"method": "r²SCAN+rVV10", "program": "dft", "energy_above_hull_meV_per_atom": 0, "magnetic_order": "none"}, "notes_on_the_results": {"notes": ["The Born charges, as means over directions and each element's atoms, are 1.41 for Cs, 4.36 for Bi and −1.45 for Br. A line's dipole needn't follow from the mean Born charges, since their principal values run from −3.50 to −0.40 for Br."]}, "run_times": {"this_property": ["r²SCAN+rVV10 finite-difference Γ-point phonons with their ground state (20 atoms, 12 k-points): 3.1 min on 16 vCPUs (AMD EPYC).", "r²SCAN DFPT permittivity and Born charges with their ground state (20 atoms, 12 k-points, further k-points of its own for the field's response): 32 s on 16 vCPUs (AMD EPYC).", "Together these used 58 vCPU-minutes."]}}